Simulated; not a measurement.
{"fragment": "EtCp", "formula": "C7H9", "abbreviations": {"EtCp": "ethylcyclopentadienyl, C7H9"}, "face": "Ru(10-15)", "about": "Part of a network of reactions for the thermal atomic layer deposition of Ru on itself. The slab was cut from the crystal at rev-vdW-DF2's lattice (a = 2.711, c = 4.276 Å), and is 7.2 Å thick, with its lowest 50% of atoms held. It has narrow (0001) terraces, between steps of both close-packed sorts. In rev-vdW-DF2's tests of this slab with Cl, CO and an adatom, a finer k-mesh than the energies' moved an energy of adsorption by up to 0.01 eV (0.6%), a wider cell (where the site was the same) by 0.01 eV (0.6%), and more held layers by 0.13 eV (7.0%), where the percentages are of those energies' mean size.", "method": "Plane-wave PAW DFT. rev-vdW-DF2 made the structures and vibrations, from starts that learned potentials proposed, and r²SCAN+rVV10, optB88-vdW and RPBE are single points on those structures. optB88-vdW is close kin to rev-vdW-DF2, so their agreement shows little, and RPBE has no dispersion, so it binds large fragments too weakly. A star marks what is adsorbed. Each fragment is alone in its cell on a clean face, where a film that grows is crowded and rough. Energies are electronic, with no zero-point energy unless they say so. The slab is Ru80, with its lowest 40 atoms held, in a cell of 1.35 nm² by 25 Å, with a dipole correction. Its k-mesh is 2×2 shifted for structures and 3×3 for energies, which are extrapolated from a Gaussian smearing of 0.2 eV. Each energy had a search for lower electronic states. rev-vdW-DF2's also tested for a magnet, and the other methods have spin only where it found one. Free molecules and solids were relaxed in rev-vdW-DF2 too, in cells and meshes of their own, and each method has one cutoff for them and the slab. Atoms count as bonded within 1.22 times the sum of their covalent radii plus 0.1 Å, and hollows of different stacking aren't told apart. Wavenumbers are with the slab held still, so by the reduced mass the stretch of a bond to one of its atoms is too low, by up to about half where that atom is much the lighter.", "search": "The learned potential PET-MAD relaxed 112 starts, which were made by docking it at random sites. It then tried 96 changes to the lowest. Another learned potential relaxed 144 more starts. DFT relaxed 5 of the proposed structures.", "known_errors": ["Against 9 binding energies of H, O and small molecules on Ru, Rh and Ir, derived from measurements, the mean absolute error was 0.33 eV (29% of the mean size) in rev-vdW-DF2, 0.49 (43%) in r²SCAN+rVV10, 0.33 (29%) in optB88-vdW and 0.29 (25%) in RPBE. In rev-vdW-DF2, all of them were too strong. RPBE's error is mostly that of NH₃ and two alkanes, which it binds too weakly or not at all. In rev-vdW-DF2, 7 differences between them of over 0.2 eV (0.61 on average) were 25% off, and 100% had the right sign. So rev-vdW-DF2 missed our pass mark (0.2 eV and 25%, with differences under 50% off and 85% right in sign). Trends between faces are barely tested. No measured case had a halogen, a precursor or a large ligand, or was on Mo or a compound.", "A random 75 early fragments were searched again, about three times as hard and from another seed. In rev-vdW-DF2 that found a state over 0.1 eV lower (3% of a mean formation energy) in 6 of them, by at most 0.8 eV. The larger ones among them had had about 50 to 65 starts on PET-MAD, where later ones have 112."], "first_starts_that_became_something_else_on_PET-MAD": {"cyclo[C(CH2CH3)CCHCHCH]* + H*": 3, "cyclo[C(CH2CH3)CHCCHCH]* + H*": 2}, "formation_energy_eV": {"reaction": "7 CH4(g) → (EtCp)* + 9.5 H2(g)", "rev-vdW-DF2": 4.31, "r²SCAN+rVV10": 4.9, "optB88-vdW": 4.41, "RPBE": 6.82, "range": "2.51 eV, 49% of their mean size (0.59 eV without RPBE)", "signs": "agree"}, "in_rev-vdW-DF2": {"bonded": "C to 1 Ru (×4); C to 2 Ru", "bonds_to_the_slab_Å": {"C8–Ru(s)": [2.15], "C9–Ru(s)": [2.31], "C11–Ru(s)": [2.31], "C13–Ru(s)": [2.13], "C15–Ru(s)": [2.4, 2.48]}, "own_bonds_Å": {"C1–C5": 1.53, "C5–C8": 1.52, "C8–C9": 1.48, "C9–C11": 1.43, "C11–C13": 1.47, "C8–C15": 1.46, "C13–C15": 1.46}, "bader_charge_e": -0.38, "bader_charges_e": {"C1": 0.02, "C5": 0.06, "C8": -0.11, "C9": -0.13, "C11": -0.12, "C13": -0.13, "C15": -0.17}, "work_function_eV": {"clean": 4.87, "with_it": 4.22}, "d_band_centre_of_the_bonded_atoms_when_clean_eV": -1.42, "largest_move_of_a_slab_atom_Å": 0.09, "wavenumbers_cm-1": "43 81 100 115 137 205 254 266 303 357 406 546 586 656 729 752 759 761 811 856 874 938 956 976 1023 1026 1037 1119 1178 1236 1254 1269 1314 1334 1354 1364 1399 1417 1439 2800 2880 2914 2969 3017 3056 3071 3092 3098", "poses_and_their_eV_above_it_on_the_structures_mesh": [["C to 1 Ru (×4); C to 2 Ru", 0.0], ["C to 1 Ru (×4)", 0.03], ["C to 1 Ru (×5)", 0.05], ["C to 1 Ru (×4); C to 2 Ru", 0.11]], "structure_Å": "C1 0.00 0.00 3.03; H2 -0.37 -0.45 2.09; H3 -0.80 0.66 3.39; H4 0.12 -0.82 3.76; C5 1.32 0.74 2.83; H6 2.08 0.04 2.45; H7 1.69 1.09 3.82; C8 1.27 1.94 1.90; C9 2.55 2.59 1.50; H10 3.51 2.10 1.61; C11 2.38 4.01 1.52; H12 3.20 4.72 1.63; C13 0.98 4.32 1.88; H14 0.72 5.19 2.48; C15 0.30 3.03 2.02; H16 -0.65 2.93 2.54; Ru(s) 0.28 1.71 0.02; Ru(s) 2.30 3.31 -0.68; Ru(s) -0.03 4.43 0.01"}, "run_times": ["a search for a fragment's poses with the learned potential PET-MAD (96 atoms): 765 s on 16 vCPUs (AMD EPYC).", "relaxations with a learned potential, and not DFT (96 atoms): 31 s on one shared H100.", "rev-vdW-DF2 relaxation of a slab, 6 runs (80 to 96 atoms): 45 to 484 s each on 16 vCPUs (AMD EPYC, Intel Xeon).", "rev-vdW-DF2 single point on a slab, with a search for lower electronic states, 4 runs (80 to 96 atoms): 31 to 1,213 s each on 16 vCPUs (AMD EPYC, Intel Xeon).", "r²SCAN+rVV10 single point on a slab, with a search for lower electronic states, 2 runs (80 to 96 atoms): 170 to 279 s each on 16 vCPUs (AMD EPYC).", "optB88-vdW single point on a slab, with a search for lower electronic states, 2 runs (80 to 96 atoms): 45 to 109 s each on 16 vCPUs (AMD EPYC).", "RPBE single point on a slab, with a search for lower electronic states, 2 runs (80 to 96 atoms): 39 to 86 s each on 16 vCPUs (AMD EPYC).", "rev-vdW-DF2 force constants of an adsorbate by finite differences in the DFT code, 3 runs (96 atoms): 1,244 to 1,625 s each on 16 vCPUs (Intel Xeon)."]}